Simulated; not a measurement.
{"series": "Al(CH3)2Br* → Al(CH3)2* + Br*, on the clean faces of conductors", "what_changes": "the face", "about": "These values are gathered from the members' own records, and the series may have further members that aren't given here. A pair of members is compared in the methods that have both. The methods disagree on it if two put it in opposite orders, each by more than any stated margin, and it's otherwise too close to tell if one is within that margin. Signs are counted likewise. A percentage is null where the mean size is within the margin. Agreement between methods doesn't show that they're right.", "quantities": [{"quantity": "the reaction's energy, in eV", "methods_and_checks": ["Plane-wave PAW DFT. rev-vdW-DF2 made the structures and vibrations, from starts that learned potentials proposed, and r²SCAN+rVV10, optB88-vdW and RPBE are single points on those structures. optB88-vdW is close kin to rev-vdW-DF2, so their agreement shows little, and RPBE has no dispersion, so it binds large fragments too weakly. A star marks what is adsorbed. Each fragment is alone in its cell on a clean face, where a film that grows is crowded and rough. Energies are electronic, with no zero-point energy unless they say so. Against 9 binding energies of H, O and small molecules on Ru, Rh and Ir, derived from measurements, the mean absolute error was 0.33 eV (29% of the mean size) in rev-vdW-DF2, 0.49 (43%) in r²SCAN+rVV10, 0.33 (29%) in optB88-vdW and 0.29 (25%) in RPBE. In rev-vdW-DF2, all of them were too strong. RPBE's error is mostly that of NH₃ and two alkanes, which it binds too weakly or not at all. In rev-vdW-DF2, 7 differences between them of over 0.2 eV (0.61 on average) were 25% off, and 100% had the right sign. So rev-vdW-DF2 missed our pass mark (0.2 eV and 25%, with differences under 50% off and 85% right in sign). Trends between faces are barely tested. No measured case had a halogen, a precursor or a large ligand, or was on Mo or a compound. In all 26 whole reactions that were checked against tabulated enthalpies (of metal halides, carbonyls and RuO₄), all four methods put the way from the gaseous precursor to the film too far uphill, by a mean 1.6 to 1.9 eV a molecule (47% to 57% of the mean size). Their spread doesn't show this error, and how it's shared among the steps is unknown."], "members": [{"member": "Al₃Sc(111)", "rev-vdW-DF2": -0.26, "r²SCAN+rVV10": -0.29, "optB88-vdW": -0.2, "RPBE": -0.17}, {"member": "Al₃Ta(110)", "rev-vdW-DF2": 0.35, "r²SCAN+rVV10": 0.46, "optB88-vdW": 0.33, "RPBE": 0.23}, {"member": "Al₃Ti(110)", "rev-vdW-DF2": -0.05, "r²SCAN+rVV10": -0.09, "optB88-vdW": -0.05, "RPBE": -0.16}, {"member": "D0₂₃-ZrAl₃(110)", "rev-vdW-DF2": -0.03, "r²SCAN+rVV10": -0.02, "optB88-vdW": -0.01, "RPBE": -0.12}, {"member": "Mo(111)", "rev-vdW-DF2": -0.25, "r²SCAN+rVV10": -0.3, "optB88-vdW": -0.24, "RPBE": -0.22}, {"member": "Mo(321)", "rev-vdW-DF2": -0.66, "r²SCAN+rVV10": -0.69, "optB88-vdW": -0.67, "RPBE": -0.95}, {"member": "γ-TiAl(110)", "rev-vdW-DF2": 0.31, "r²SCAN+rVV10": 0.41, "optB88-vdW": 0.3, "RPBE": 0.25}], "agreement": {"margin": 0.05, "all methods but RPBE": {"on_each_member's_sign": {"agree": 5, "disagree": 0, "too_close_to_tell": 2}, "on_each_pair's_order": {"agree": 18, "disagree": 0, "too_close_to_tell": 3}}, "all methods": {"on_each_member's_sign": {"agree": 5, "disagree": 0, "too_close_to_tell": 2}, "on_each_pair's_order": {"agree": 16, "disagree": 0, "too_close_to_tell": 5}}, "r²SCAN+rVV10 against rev-vdW-DF2": {"on_each_member's_sign": {"agree": 5, "disagree": 0, "too_close_to_tell": 2}, "on_each_pair's_order": {"agree": 18, "disagree": 0, "too_close_to_tell": 3}, "mean_difference": 0.01, "mean_absolute_difference_as_percent_of_the_mean_size": 19.4, "mean_absolute_difference_in_changes_between_members_as_percent_of_their_mean_size": 18.2}, "optB88-vdW against rev-vdW-DF2": {"on_each_member's_sign": {"agree": 5, "disagree": 0, "too_close_to_tell": 2}, "on_each_pair's_order": {"agree": 18, "disagree": 0, "too_close_to_tell": 3}, "mean_difference": 0.00714, "mean_absolute_difference_as_percent_of_the_mean_size": 6.8, "mean_absolute_difference_in_changes_between_members_as_percent_of_their_mean_size": 7.3}, "RPBE against rev-vdW-DF2": {"on_each_member's_sign": {"agree": 5, "disagree": 0, "too_close_to_tell": 2}, "on_each_pair's_order": {"agree": 16, "disagree": 0, "too_close_to_tell": 5}, "mean_difference": -0.0786, "mean_absolute_difference_as_percent_of_the_mean_size": 41.4, "mean_absolute_difference_in_changes_between_members_as_percent_of_their_mean_size": 33.9}}}, {"quantity": "the barrier, as the rise from the reactants to the highest of them, the top and the products, in eV", "methods_and_checks": ["Plane-wave PAW DFT. rev-vdW-DF2 made the structures and vibrations, from starts that learned potentials proposed, and r²SCAN+rVV10, optB88-vdW and RPBE are single points on those structures. optB88-vdW is close kin to rev-vdW-DF2, so their agreement shows little, and RPBE has no dispersion, so it binds large fragments too weakly. A star marks what is adsorbed. Each fragment is alone in its cell on a clean face, where a film that grows is crowded and rough. Energies are electronic, with no zero-point energy unless they say so. Against 15 barriers of small molecules on Ru, Rh, Ir and NiAl, derived from measurements (three are those of functionals that match molecular beams, one of them RPBE), the mean absolute error was 0.41 eV (46% of the mean size) in rev-vdW-DF2, 0.50 (55%) in r²SCAN+rVV10, 0.35 (39%) in optB88-vdW and 0.16 (18%) in RPBE. On average rev-vdW-DF2 put the 7 from the gas 0.56 eV (77%) too low, the 5 splittings on the surface 0.29 eV (31%) too low and the 3 recombinations 0.28 eV (22%) too high. In rev-vdW-DF2, 29 differences between them of over 0.2 eV (0.87 on average) were 58% off, and 86% had the right sign. So rev-vdW-DF2 missed our pass mark (0.2 eV and 25%, with differences under 50% off and 85% right in sign). RPBE met it. Trends between faces are barely tested. No measured case had a halogen, a precursor or a large ligand, or was on Mo or a silicide. In all 26 whole reactions that were checked against tabulated enthalpies (of metal halides, carbonyls and RuO₄), all four methods put the way from the gaseous precursor to the film too far uphill, by a mean 1.6 to 1.9 eV a molecule (47% to 57% of the mean size). Their spread doesn't show this error, and how it's shared among the steps is unknown."], "members": [{"member": "Al₃Sc(111)", "note": "The saddle's mode hardly changes the reacting Al–Br distance, so it's mainly another motion, such as a turn, a slide or an approach to the slab.", "rev-vdW-DF2": 0.2, "r²SCAN+rVV10": 0.22, "optB88-vdW": 0.19, "RPBE": 0.22}, {"member": "Al₃Ta(110)", "rev-vdW-DF2": 0.36, "r²SCAN+rVV10": 0.46, "optB88-vdW": 0.37, "RPBE": 0.36}, {"member": "Al₃Ti(110)", "note": "On the lowest proposed path DFT couldn't converge this step's saddle, so the barrier is only an estimate, which may be too high or too low. ", "rev-vdW-DF2": 0.0, "r²SCAN+rVV10": 0.0, "optB88-vdW": 0.0, "RPBE": 0.0}, {"member": "D0₂₃-ZrAl₃(110)", "rev-vdW-DF2": 0.04, "r²SCAN+rVV10": 0.05, "optB88-vdW": 0.04, "RPBE": 0.03}, {"member": "Mo(111)", "rev-vdW-DF2": 0.19, "r²SCAN+rVV10": 0.23, "optB88-vdW": 0.16, "RPBE": 0.14}, {"member": "Mo(321)", "rev-vdW-DF2": 0.15, "r²SCAN+rVV10": 0.19, "optB88-vdW": 0.15, "RPBE": 0.14}, {"member": "γ-TiAl(110)", "note": "The minimum just after the top lies 0.24 eV below the products apart, so the way back from there is that much higher.", "rev-vdW-DF2": 0.31, "r²SCAN+rVV10": 0.41, "optB88-vdW": 0.3, "RPBE": 0.25}], "agreement": {"margin": 0.05, "all methods but RPBE": {"on_each_member's_sign": {"agree": 5, "disagree": 0, "too_close_to_tell": 2}, "on_each_pair's_order": {"agree": 16, "disagree": 0, "too_close_to_tell": 5}}, "all methods": {"on_each_member's_sign": {"agree": 5, "disagree": 0, "too_close_to_tell": 2}, "on_each_pair's_order": {"agree": 15, "disagree": 0, "too_close_to_tell": 6}}, "r²SCAN+rVV10 against rev-vdW-DF2": {"on_each_member's_sign": {"agree": 5, "disagree": 0, "too_close_to_tell": 2}, "on_each_pair's_order": {"agree": 16, "disagree": 0, "too_close_to_tell": 5}, "mean_difference": 0.0443, "mean_absolute_difference_as_percent_of_the_mean_size": 24.8, "mean_absolute_difference_in_changes_between_members_as_percent_of_their_mean_size": 29.9}, "optB88-vdW against rev-vdW-DF2": {"on_each_member's_sign": {"agree": 5, "disagree": 0, "too_close_to_tell": 2}, "on_each_pair's_order": {"agree": 16, "disagree": 0, "too_close_to_tell": 5}, "mean_difference": -0.00571, "mean_absolute_difference_as_percent_of_the_mean_size": 4.8, "mean_absolute_difference_in_changes_between_members_as_percent_of_their_mean_size": 9.0}, "RPBE against rev-vdW-DF2": {"on_each_member's_sign": {"agree": 5, "disagree": 0, "too_close_to_tell": 2}, "on_each_pair's_order": {"agree": 15, "disagree": 0, "too_close_to_tell": 6}, "mean_difference": -0.0157, "mean_absolute_difference_as_percent_of_the_mean_size": 12.0, "mean_absolute_difference_in_changes_between_members_as_percent_of_their_mean_size": 21.0}}}]}